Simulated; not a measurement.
{"formula": "Rb2MnBrCl5", "space_group": "I4mm", "property": "electric field gradients and quadrupole couplings", "method": {"name": "r²SCAN+U+rVV10 (U = 1.7 eV on Mn)", "program": "dft", "known_error": "In our tests on 74 crystals, none a known magnet or with a U, 83 quadrupole couplings lay typically 10% from the measured ones, but small ones can be far off, and in four salts with nearly degenerate d orbitals Fe's Mössbauer splittings were mostly 1.6 to 3 times too large."}, "notes": ["The gradients are for atoms at rest. Vzz is the tensor's principal value of largest size. A coupling is the size of eQVzz/h, for the isotope's tabulated quadrupole moment Q (Stone, IAEA, INDC(NDS)-0833, 2021). A site's number counts its element's sites in the structure's order.", "The gradients are those of the magnetic state, whose order, uneven filling of the orbitals or slight distortion can give a site a gradient or an asymmetry that the structure's symmetry forbids. Where it makes a site's atoms differ, the largest is given. An NQR line leaves out the hyperfine field of that order, which would split it.", "The remaining notes are on the crystal's structure and ground state.", "In our tests on five chlorides and bromides, the gap in r²SCAN with a U was up to 1.5 eV too narrow.", "r²SCAN+U+rVV10 can choose the wrong magnetic order, or give one to a crystal that really has none."], "values": {"sites": {"Rb": {"Vzz_1e21_V_per_m2": -0.45, "asymmetry": 0.39, "isotope": "87Rb", "quadrupole_coupling_size_MHz": 1.45, "highest_NQR_line_MHz": 0.742}, "Mn": {"Vzz_1e21_V_per_m2": 0.28, "asymmetry": 0.0, "isotope": "55Mn", "quadrupole_coupling_size_MHz": 2.23, "highest_NQR_line_MHz": 0.669}, "Br": {"Vzz_1e21_V_per_m2": 45.5, "asymmetry": 0.0, "isotope": "79Br", "quadrupole_coupling_size_MHz": 340, "highest_NQR_line_MHz": 170}, "Cl1": {"Vzz_1e21_V_per_m2": 18.3, "asymmetry": 0.0, "Vzz_axis": "along c (towards a neighbouring Mn)", "isotope": "35Cl", "quadrupole_coupling_size_MHz": 36.2, "highest_NQR_line_MHz": 18.1}, "Cl2": {"Vzz_1e21_V_per_m2": 19.1, "asymmetry": 0.0, "Vzz_axis": "at right angles to c (towards a neighbouring Mn)", "isotope": "35Cl", "quadrupole_coupling_size_MHz": 37.8, "highest_NQR_line_MHz": 18.9}}}, "structure": {"cell": {"a": 7.002, "c": 9.784}, "sites": [["Rb", "4b", 0, 0.5, 0], ["Mn", "2a", 0, 0, 0.2479], ["Br", "2a", 0, 0, 0.4996], ["Cl", "2a", 0, 0, 0.0123], ["Cl", "8c", 0.2316, 0.2316, 0.2504]], "relaxed_in": "r²SCAN+U+rVV10 (U = 1.7 eV on Mn)", "starting_structure": "a calculated one from the Alexandria database"}, "ground_state": {"method": "r²SCAN+U+rVV10", "program": "dft", "energy_above_hull_meV_per_atom": 21, "magnetic_order": "antiferromagnetic"}, "notes_on_the_results": {"notes": ["By Löwdin's projections, Cl1's p orbital along the axis of Vzz holds 1.63 electrons, and the two across it 1.94 each on average; Cl2's p orbital along the axis of Vzz holds 1.62 electrons, and the two across it 1.94 each on average. These counts move charge from anions to cations, so they compare only between sites with like neighbours, and to about 0.03 electron. In our tests such counts followed large changes of a gradient, but not always those of about 10%."]}, "run_times": {"this_property": ["r²SCAN+U+rVV10 single point with electric field gradients (18 atoms, 96 k-points, spin-polarised): 33 s on 16 vCPUs (Intel Xeon).", "r²SCAN+U+rVV10 single point (18 atoms, 96 k-points, spin-polarised): 49 s on 16 vCPUs (Intel Xeon).", "Together these used 22 vCPU-minutes."]}}